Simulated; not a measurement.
{"formula": "C12H34Cl2N2O2", "space_group": "P-1", "property": "electric field gradients and quadrupole couplings", "method": {"name": "r²SCAN+rVV10", "program": "dft", "known_error": "In our tests on 74 crystals, 83 quadrupole couplings of various elements lay typically 10% from the measured ones, and within 25% four times in five, though small ones can be far off."}, "notes": ["The gradients are for atoms at rest. Vzz is the tensor's principal value of largest size. A coupling is the size of eQVzz/h, for the isotope's tabulated quadrupole moment Q (Stone, IAEA, INDC(NDS)-0833, 2021). A site's number counts its element's sites in the structure's order.", "Our tests had no ²H, and no ¹⁴N in a molecule. Where water or a CH₃, NH₃ or NH₄ group turns, a measured coupling is an average, and can be far smaller.", "The remaining notes are on the crystal's structure and ground state.", "In a crystal of molecules, the gap in r²SCAN+rVV10 was typically 35 to 45% narrower than by G₀W₀ in our tests."], "caution": "Some of these results are doubtful; see the notes after them.", "structure": {"cell": {"a": 7.274, "b": 8.013, "c": 8.255, "alpha": 94.21, "beta": 115.19, "gamma": 98.99}, "sites": [["C", "2i", 0.0926, 0.4968, 0.0884], ["C", "2i", 0.1931, 0.3462, 0.075], ["C", "2i", 0.3295, 0.7616, 0.5503], ["C", "2i", 0.3731, 0.3489, 0.2572], ["C", "2i", 0.3697, 0.7118, 0.8489], ["C", "2i", 0.3969, 0.0507, 0.182], ["H", "2i", 0.043, 0.4893, 0.1964], ["H", "2i", 0.0659, 0.1087, 0.3772], ["H", "2i", 0.087, 0.0637, 0.7137], ["H", "2i", 0.0785, 0.2263, 0.0354], ["H", "2i", 0.2086, 0.6166, 0.1285], ["H", "2i", 0.2437, 0.3563, 0.9682], ["H", "2i", 0.2273, 0.8488, 0.546], ["H", "2i", 0.2402, 0.6309, 0.5004], ["H", "2i", 0.257, 0.7922, 0.8324], ["H", "2i", 0.2976, 0.0423, 0.0378], ["H", "2i", 0.2994, 0.0179, 0.25], ["H", "2i", 0.2922, 0.5784, 0.7938], ["H", "2i", 0.3177, 0.312, 0.356], ["H", "2i", 0.414, 0.7971, 0.4719], ["H", "2i", 0.4733, 0.4763, 0.308], ["H", "2i", 0.4802, 0.7238, 0.9909], ["H", "2i", 0.5081, 0.9675, 0.2063], ["O", "2i", 0.0164, 0.9634, 0.7411], ["N", "2i", 0.4843, 0.7696, 0.7426], ["Cl", "2i", 0.2581, 0.2616, 0.6415]], "relaxed_in": "r²SCAN+rVV10", "starting_structure": "a measured one from the Crystallography Open Database"}, "values": {"sites": {"C1": {"Vzz_1e21_V_per_m2": -0.45, "asymmetry": 0.7}, "C2": {"Vzz_1e21_V_per_m2": -0.83, "asymmetry": 0.98}, "C3": {"Vzz_1e21_V_per_m2": 4.01, "asymmetry": 0.05}, "C4": {"Vzz_1e21_V_per_m2": 4.27, "asymmetry": 0.21}, "C5": {"Vzz_1e21_V_per_m2": 4.21, "asymmetry": 0.04}, "C6": {"Vzz_1e21_V_per_m2": 4.15, "asymmetry": 0.02}, "H1": {"Vzz_1e21_V_per_m2": 2.7, "asymmetry": 0.03, "isotope": "2H", "quadrupole_coupling_size_MHz": 0.187, "highest_NQR_line_MHz": 0.141}, "H2": {"Vzz_1e21_V_per_m2": 3.64, "asymmetry": 0.12, "isotope": "2H", "quadrupole_coupling_size_MHz": 0.252, "highest_NQR_line_MHz": 0.197}, "H3": {"Vzz_1e21_V_per_m2": 3.61, "asymmetry": 0.13, "isotope": "2H", "quadrupole_coupling_size_MHz": 0.25, "highest_NQR_line_MHz": 0.195}, "H4": {"Vzz_1e21_V_per_m2": 2.68, "asymmetry": 0.04, "isotope": "2H", "quadrupole_coupling_size_MHz": 0.185, "highest_NQR_line_MHz": 0.141}, "H5": {"Vzz_1e21_V_per_m2": 2.68, "asymmetry": 0.02, "isotope": "2H", "quadrupole_coupling_size_MHz": 0.185, "highest_NQR_line_MHz": 0.14}, "H6": {"Vzz_1e21_V_per_m2": 2.66, "asymmetry": 0.04, "isotope": "2H", "quadrupole_coupling_size_MHz": 0.184, "highest_NQR_line_MHz": 0.14}, "H7": {"Vzz_1e21_V_per_m2": 2.72, "asymmetry": 0.09, "isotope": "2H", "quadrupole_coupling_size_MHz": 0.188, "highest_NQR_line_MHz": 0.145}, "H8": {"Vzz_1e21_V_per_m2": 2.72, "asymmetry": 0.09, "isotope": "2H", "quadrupole_coupling_size_MHz": 0.188, "highest_NQR_line_MHz": 0.145}, "H9": {"Vzz_1e21_V_per_m2": 2.54, "asymmetry": 0.09, "isotope": "2H", "quadrupole_coupling_size_MHz": 0.175, "highest_NQR_line_MHz": 0.135}, "H10": {"Vzz_1e21_V_per_m2": 2.67, "asymmetry": 0.09, "isotope": "2H", "quadrupole_coupling_size_MHz": 0.184, "highest_NQR_line_MHz": 0.142}, "H11": {"Vzz_1e21_V_per_m2": 2.62, "asymmetry": 0.1, "isotope": "2H", "quadrupole_coupling_size_MHz": 0.181, "highest_NQR_line_MHz": 0.141}, "H12": {"Vzz_1e21_V_per_m2": 2.61, "asymmetry": 0.09, "isotope": "2H", "quadrupole_coupling_size_MHz": 0.181, "highest_NQR_line_MHz": 0.14}, "H13": {"Vzz_1e21_V_per_m2": 2.55, "asymmetry": 0.1, "isotope": "2H", "quadrupole_coupling_size_MHz": 0.176, "highest_NQR_line_MHz": 0.136}, "H14": {"Vzz_1e21_V_per_m2": 2.68, "asymmetry": 0.09, "isotope": "2H", "quadrupole_coupling_size_MHz": 0.185, "highest_NQR_line_MHz": 0.143}, "H15": {"Vzz_1e21_V_per_m2": 2.5, "asymmetry": 0.1, "isotope": "2H", "quadrupole_coupling_size_MHz": 0.173, "highest_NQR_line_MHz": 0.134}, "H16": {"Vzz_1e21_V_per_m2": 2.64, "asymmetry": 0.08, "isotope": "2H", "quadrupole_coupling_size_MHz": 0.182, "highest_NQR_line_MHz": 0.141}, "H17": {"Vzz_1e21_V_per_m2": 2.62, "asymmetry": 0.09, "isotope": "2H", "quadrupole_coupling_size_MHz": 0.181, "highest_NQR_line_MHz": 0.14}, "O": {"Vzz_1e21_V_per_m2": -13.6, "asymmetry": 0.83, "isotope": "17O", "quadrupole_coupling_size_MHz": 8.45, "highest_NQR_line_MHz": 2.3}, "N": {"Vzz_1e21_V_per_m2": -0.35, "asymmetry": 0.2, "isotope": "14N", "quadrupole_coupling_size_MHz": 0.173, "highest_NQR_line_MHz": 0.139}, "Cl": {"Vzz_1e21_V_per_m2": -1.61, "asymmetry": 0.17, "Vzz_axis": "at 85° to the line to its nearest atom, an H", "isotope": "35Cl", "quadrupole_coupling_size_MHz": 3.19, "highest_NQR_line_MHz": 1.6}}}, "ground_state": {"method": "r²SCAN+rVV10", "program": "dft", "energy_above_hull_meV_per_atom": 93, "magnetic_order": "none"}, "notes_on_the_results": {"notes": ["By Löwdin's projections, Cl's p orbital along the axis of Vzz holds 1.94 electrons, and the two across it 1.88 each on average. These counts move charge from anions to cations, so they compare only between sites with like neighbours, and to about 0.03 electron. In our tests an imbalance of under 0.2 electron followed the gradient poorly.", "Where the asymmetry is near 1, Vzz's sign and axis say little."]}, "run_times": {"this_property": ["r²SCAN+rVV10 single point with electric field gradients (52 atoms, 96 k-points): 13 s on 16 vCPUs (AMD EPYC).", "r²SCAN+rVV10 single point (52 atoms, 96 k-points): 14 s on 16 vCPUs (AMD EPYC).", "Together these used 7.2 vCPU-minutes."]}}